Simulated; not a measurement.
{"formula": "Ca4AsPO", "space_group": "I4mm", "property": "point defect", "of": {"defect": "As vacancy"}, "method": {"name": "HSE06 supercell at one k-point, with the atoms held where r²SCAN left them after a search in PBEsol, and corrected for its size", "program": "VASP 6.6.1, with our DFT code for the band gap and the permittivities, and pydefect 0.10.1 for the correction", "known_error": "Seven anion vacancies' levels were 0.5 eV from measured ones on average."}, "notes": ["Charges from +3 to +1 were calculated, in a supercell of 49 atoms whose images lie 10.1 Å apart. There, at one mean-value k-point, away from Γ, VASP relaxed six defect structures with PBEsol, and then, with r²SCAN, the best at each charge that the defect held. A relaxation stops, often at its first step in the second functional, once it is predicted to gain under 4 meV more in the first or 8 meV in the second, and that gain is counted. One that runs out of steps may have up to 50 meV left. The size correction (after Kumagai and Oba) uses a static permittivity of 21 to 24 by axis.", "A shallow level's depth isn't the hybrid's own, since the model takes its mass and permittivity from the study in r²SCAN.", "The remaining notes are on the crystal's structure and ground state.", "The gap in r²SCAN is typically 20 to 30% too narrow, by our tests."], "caution": "Some of these results are doubtful; see the notes after them.", "structure": {"cell": {"a": 4.508, "c": 15.245}, "sites": [["Ca", "2a", 0, 0, 0], ["Ca", "2a", 0, 0, 0.3455], ["Ca", "4b", 0, 0.5, 0.1679], ["As", "2a", 0, 0, 0.8071], ["P", "2a", 0, 0, 0.5342], ["O", "2a", 0, 0, 0.164]], "relaxed_in": "r²SCAN", "starting_structure": "a calculated one from the Alexandria database"}, "values": {"host_band_gap_eV": 2.03, "stable_charges": [3, 2, 1, 0], "further_charges_may_be_stable": true, "transition_levels": [{"charges": "+3/+2", "above_valence_band_eV": 0.2, "below_conduction_band_eV": 1.83}, {"charges": "+2/+1", "above_valence_band_eV": 0.93, "below_conduction_band_eV": 1.1}, {"charges": "+1/0", "above_valence_band_eV": 2.03, "below_conduction_band_eV": 0.0, "kind": "shallow donor"}]}, "ground_state": {"method": "r²SCAN", "program": "our DFT code", "energy_above_hull_meV_per_atom": 1, "magnetic_order": "none"}, "notes_on_the_results": {"notes": ["VASP then ran HSE06 on three of the defect's structures and on the perfect cell, with the atoms held. Those are the states that were stable in r²SCAN or might become so, and the hybrid hasn't tested any other charge. The valence-band top is the perfect cell's highest level, moved by r²SCAN's step from its k-point to the true top, and the gap of 2.0 eV is HSE06's by our DFT code.", "As the Fermi level rises through the gap, the defect's charge goes from +3 to +2, then +1, then 0. (+3/+2) lies 0.20 eV above the valence-band top and 1.83 eV below the conduction-band bottom. (+2/+1) lies 0.93 eV above the valence-band top and 1.10 eV below the conduction-band bottom. (+1/0) is shallow: no supercell had that charge, and a hydrogen-like model with a calculated band mass of 0.32 free-electron masses binds it by under 0.01 eV. No negative state was found to be stable in the gap.", "Counting from the valence-band top, the study from r²SCAN's energies, in the same gap, has (+3/+2) at 0.18 eV; (+2/+1) at 0.96 eV; (+1/0) shallow, under 0.01 eV from the conduction-band bottom by a hydrogen-like model.", "At a charge of +3, its 9 nearest Ca (at first 2.94 to 3.24 Å away) move about 0.25 Å outwards. At a charge of +2, with one unpaired electron, its 9 nearest Ca (at first 2.94 to 3.24 Å away) move by up to 0.2 Å outwards. At a charge of +1, its 9 nearest Ca (at first 2.94 to 3.24 Å away) move by up to 0.2 Å outwards and 0.1 Å inwards.", "No run was made at a charge of 0, so a deeper state there isn't ruled out. No run was made at a negative charge, since the search stops where PBEsol shows no level of the defect's own for more electrons, so such a state isn't ruled out. That near the valence-band top, and at so high a charge, (+3/+2) may not lie in the gap at all, given the error of the correction for the cell's size. No search was made for a distortion that traps its electron on the host's atoms, and one so light is taken to stay free."]}, "run_times": {"this_property": ["Our DFT code, r²SCAN single point (7 atoms, 75 k-points): 5 s on 4 vCPUs (Intel Xeon).", "Our DFT code, HSE06 single point with band energies (7 atoms, 75 k-points, bands at 1 k-point): 16 s on 16 vCPUs (AMD EPYC).", "Our DFT code, r²SCAN single point with band energies (7 atoms, 147 k-points, bands at 4 k-points): 6 s on 4 vCPUs (Intel Xeon).", "Our DFT code, r²SCAN DFPT Γ-point phonons, permittivity and Born charges with their ground state (7 atoms, 100 k-points, 600-point k-mesh for the density and further k-points of its own for the field's response): 45 s on 16 vCPUs (Intel Xeon).", "pydefect, finite-size charge corrections, 12 runs: 2 to 3 s each on 4 vCPUs (AMD EPYC), summing to 28 s.", "Its runs, timed or not, include those on the perfect crystal, and the semilocal search for the defect's structures."]}}